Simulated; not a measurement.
{"formula": "LaTaO4", "space_group": "P2/c", "property": "dielectric response", "method": {"name": "r²SCAN perturbation theory, at 0 K", "program": "dft", "known_error": "In our tests against measurements, in r²SCAN, electronic permittivities under 5, in transition metals' compounds, were typically 10% off (4 crystals), and static ones under 20 were 4% off (85, mostly measured at room temperature)."}, "notes": ["The indices and the reflectance, at normal incidence, hold well below the gap and above the vibrations, and the polarisability is by Clausius and Mossotti's relation. A single permittivity is a mean over directions, and the single index and the reflectance follow from the mean electronic permittivity. The principal indices are listed lowest first, and the birefringence is their spread.", "Tensors have x along a and y in the plane of a and b, and a Born tensor is that of the atom at its site's listed position, with a row for each direction of the field. An element's sites are numbered in the structure's order.", "The listed frequencies are harmonic, at Γ and transverse, with each degenerate set given once. Stability away from Γ wasn't calculated.", "The values leave out spin–orbit coupling.", "The remaining notes are on the crystal's structure and ground state.", "In a wide-gap oxide of Ti, V, Nb, Ta, Mo or W, the gap in r²SCAN is typically 0 to 15% below the measured edge of absorption, by our tests."], "values": {"static_permittivity": 16.7, "electronic_permittivity": 4.34, "ionic_permittivity": 12.3, "refractive_index": 2.08, "principal_refractive_indices": [2.043, 2.045, 2.158], "birefringence": 0.115, "reflectance_below_the_gap": 0.123, "electronic_polarisability_Å3_per_formula_unit": 10.4, "static_permittivity_tensor": [[20.9, 0, 3.2], [0, 14.1, 0], [3.2, 0, 15.0]], "electronic_permittivity_tensor": [[4.54, 0, 0.21], [0, 4.18, 0], [0.21, 0, 4.29]], "born_charges_e": [{"site": "La", "mean": 4.47, "tensor": [[4.85, 0, 0.22], [0, 4.15, 0], [0.21, 0, 4.42]]}, {"site": "Ta", "mean": 5.51, "tensor": [[5.85, 0, 0.42], [0, 5.33, 0], [0.57, 0, 5.36]]}, {"site": "O1", "mean": -2.51, "tensor": [[-2.69, -1.25, -0.96], [-1.24, -2.65, -0.24], [-1.07, -0.3, -2.19]]}, {"site": "O2", "mean": -2.48, "tensor": [[-2.66, -0.01, 0.64], [-0.05, -2.08, -0.51], [0.68, -0.5, -2.7]]}], "infrared_active_frequencies_cm-1": [137, 139, 162, 203, 252, 257, 288, 315, 356, 386, 501, 510, 577, 631, 779], "permittivity_that_each_adds": [1.12, 0.73, 3.22, 0.19, 0.46, 0.79, 1.65, 0.0, 1.24, 0.93, 0.83, 0.05, 0.38, 0.66, 0.06], "other_optical_frequencies_cm-1": [102, 114, 123, 142, 156, 181, 222, 250, 256, 306, 374, 399, 485, 491, 615, 629, 635, 793], "highest_polar_longitudinal_frequency_cm-1": 817}, "measured": ["Measured on LaTaO4 (monoclinic P21/c): electronic permittivity 4.63 (ceramic, 300 K, infrared reflectivity fit).", "Measured on LaTaO4 (P21/c): highest zone-centre phonon 832 cm⁻¹ (polycrystal, 97.5% dense, infrared reflectivity fit).", "Measured on LaTaO4 (monoclinic P21/c): static permittivity 21.2 (ceramic, 300 K, infrared reflectivity fit)."], "structure": {"cell": {"a": 5.32, "b": 5.721, "c": 5.48, "beta": 96.62}, "sites": [["La", "2e", 0, 0.2339, 0.25], ["Ta", "2f", 0.5, 0.6817, 0.25], ["O", "4g", 0.2599, 0.102, 0.6156], ["O", "4g", 0.28, 0.4375, 0.9941]], "relaxed_in": "r²SCAN", "starting_structure": "a calculated one from the Alexandria database"}, "ground_state": {"method": "r²SCAN", "program": "dft", "energy_above_hull_meV_per_atom": 0, "magnetic_order": "none"}, "notes_on_the_results": {"notes": ["Of the 12.3 that the ions add to the mean permittivity, 3.22 comes from the vibration at 162 cm⁻¹ (kinetic energy 46% La, 42% O and 11% Ta), 1.65 from that at 288 cm⁻¹ (71% O and 25% Ta) and 1.24 from that at 356 cm⁻¹ (89% O and 10% Ta). The lowest vibration that adds 0.1 or more is at 137 cm⁻¹ (63% La and 32% Ta), and adds 1.12. The polar vibrations' mean frequency, weighted by what each adds and taken over inverse squares, is 207 cm⁻¹.", "The lowest optical vibration's kinetic energy is 57% Ta and 39% La, and the highest one's 97% O.", "The structure's symmetry forbids piezoelectricity."]}, "run_times": {"this_property": ["r²SCAN DFPT Γ-point phonons, permittivity and Born charges with their ground state (12 atoms, 60 k-points, further k-points of its own for the field's response): 19 s on 16 vCPUs (AMD EPYC)."]}}